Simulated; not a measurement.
{"formula": "Sc3Rh2In4", "space_group": "P-6", "property": "electric field gradients and quadrupole couplings", "method": {"name": "r²SCAN", "program": "dft", "known_error": "In our tests on 74 crystals, 83 quadrupole couplings of various elements lay typically 10% from the measured ones, and within 25% four times in five, though small ones can be far off."}, "notes": ["The gradients are for atoms at rest. Vzz is the tensor's principal value of largest size. A coupling is the size of eQVzz/h, for the isotope's tabulated quadrupole moment Q (Stone, IAEA, INDC(NDS)-0833, 2021). A site's number counts its element's sites in the structure's order.", "Spin–orbit coupling is left out, which can move the gradients at and beside In. In our tests it moved some heavy elements' by next to nothing, and Bi's in Bi₂Se₃ by over half."], "caution": "Some of these results are doubtful; see the notes after them.", "structure": {"cell": {"a": 7.804, "c": 3.411}, "sites": [["Sc", "3j", 0.0409, 0.4089, 0], ["Rh", "1a", 0, 0, 0], ["Rh", "1d", "1/3", "2/3", 0.5], ["In", "1f", "2/3", "1/3", 0.5], ["In", "3k", 0.2718, 0.2685, 0.5]], "relaxed_in": "r²SCAN", "starting_structure": "a guess, made by putting other elements into another crystal's structure, and relaxing or resizing it with learned potentials"}, "values": {"sites": {"Sc": {"Vzz_1e21_V_per_m2": 1.4, "asymmetry": 0.18, "isotope": "45Sc", "quadrupole_coupling_size_MHz": 7.47, "highest_NQR_line_MHz": 1.59}, "Rh1": {"Vzz_1e21_V_per_m2": 8.22, "asymmetry": 0.0}, "Rh2": {"Vzz_1e21_V_per_m2": 13.8, "asymmetry": 0.0}, "In1": {"Vzz_1e21_V_per_m2": 12.9, "asymmetry": 0.0, "Vzz_axis": "along c", "isotope": "115In", "quadrupole_coupling_size_MHz": 241, "highest_NQR_line_MHz": 40.2}, "In2": {"Vzz_1e21_V_per_m2": -7.63, "asymmetry": 0.3, "Vzz_axis": "at right angles to c", "isotope": "115In", "quadrupole_coupling_size_MHz": 142, "highest_NQR_line_MHz": 23.6}}}, "ground_state": {"method": "r²SCAN", "program": "dft", "energy_above_hull_meV_per_atom": 0, "magnetic_order": "none"}, "notes_on_the_results": {"notes": ["By Löwdin's projections, In1's p orbital along the axis of Vzz holds 0.74 electrons, and the two across it 0.88 each on average; In2's p orbital along the axis of Vzz holds 0.88 electrons, and the two across it 0.77 each on average. These counts move charge from anions to cations, so they compare only between sites with like neighbours, and to about 0.03 electron. In our tests an imbalance of under 0.2 electron followed the gradient poorly.", "At Sc, Rh1 and Rh2, a coarser mesh of k-points may change the gradient by up to a quarter, or by 0.04 × 10²¹ V/m² where it is small."]}, "run_times": {"this_property": ["r²SCAN single point with electric field gradients, 2 runs (9 atoms): 14 s (1,216 k-points) and 27 s (2,592 k-points) on 16 vCPUs (AMD EPYC).", "r²SCAN single point (9 atoms, 735 k-points): 39 s on 4 vCPUs (AMD EPYC).", "Together these used 14 vCPU-minutes."]}}